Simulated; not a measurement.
{"formula": "InAl3N4", "space_group": "Cm", "property": "Bader charges", "method": {"name": "r²SCAN, with Bader's analysis of the density", "program": "our DFT code", "known_error": "In our tests on over 100 crystals, our DFT code's and VASP's mean charges of an element differed by 0.01 e in the median, and by about 0.3 e at most, in perchlorates, where our DFT code's match a calculation with all the electrons."}, "notes": ["Sites are numbered by element in the order of the structure's list, and are given only where an element's atoms differ by 0.05 e or more.", "A Bader charge is not an oxidation state: in a salt it's usually smaller, and in an alloy it also counts how the atoms share the space.", "Our own script averages the atoms' charges, and gives any maximum of the density on a bond between two like atoms of a non-metal or metalloid to those atoms.", "The remaining notes are on the crystal's structure and ground state.", "The gap in r²SCAN is typically 20 to 30% too narrow, by our tests."], "values": {"mean_charges_e": {"In": 1.54, "Al": 2.48, "N": -2.24}, "charges_of_unlike_sites_e": {"N1": -2.24, "N2": -2.03, "N3": -2.46, "N4": -2.24}, "mean_basin_volumes_Å3": {"In": 13.7, "Al": 4.0, "N": 16.8}}, "structure": {"cell": {"a": 11.774, "b": 3.202, "c": 5.575, "beta": 117.84}, "sites": [["In", "2a", 0, 0, 0], ["Al", "2a", 0.2443, 0, 0.5813], ["Al", "2a", 0.4968, 0, 0.5036], ["Al", "2a", 0.7546, 0, 0.0932], ["N", "2a", 0.2037, 0, 0.2049], ["N", "2a", 0.4232, 0, 0.734], ["N", "2a", 0.6861, 0, 0.6944], ["N", "2a", 0.9375, 0, 0.2983]], "relaxed_in": "r²SCAN", "starting_structure": "an ordered model of a disordered alloy, made by putting other elements into a structure from the Materials Project or the Crystallography Open Database and relaxing it with the learned potential PET-OMat"}, "ground_state": {"method": "r²SCAN", "program": "our DFT code", "energy_above_hull_meV_per_atom": 85, "magnetic_order": "none"}, "run_times": {"this_property": ["Our DFT code, r²SCAN single point with Bader charges (8 atoms, 432 k-points): 13 s on 4 vCPUs (AMD EPYC)."]}}